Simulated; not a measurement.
{"formula": "SrCa3Ag4", "space_group": "Pmm2", "property": "orbital make-up of the electronic states", "method": {"name": "r²SCAN, with Löwdin's projections of the states", "program": "our DFT code", "known_error": "In our tests on 61 crystals, our DFT code and VASP agreed within 0.05 eV on a centre and 1 point on a share nine times in ten, but another choice of orbitals often changes a share by 10 to 60% of itself, and typically moves a centre by 0.1 eV, or by 0.3 for an early metal's d and 0.7 for a metal's p."}, "notes": ["Our DFT code projects the states on free atoms' orbitals, made orthogonal by Löwdin's method, and our own script averages over energy, so counts and shares are approximate.", "A shell's centre is the mean energy of the middle 80% of its filled states, over all its element's atoms, and its marks are the means around their 10% and 90% points. Its count includes its share of the bonds, so a formally empty shell has one too.", "Energies are from the Fermi level, and states are counted down to −12 eV. A shell may have gaps between its marks, so its centre is a mean and needn't be a level. Weight in a distant band can pull a mark far out, and the centre too.", "Densities of states are of both spins, and are converged to about 5%, except beside narrow peaks and in dips. Those at the Fermi level are averaged over about 0.1 eV, so beside a steep edge they take in its tail.", "The empty d shells of Sr and Ca are projected on for the shares, and not for the counts.", "The d shells of Sr and Ca are wide enough to take in part of the neighbours' states, so their weight at the Fermi level can be too high."], "caution": "Some of these results are doubtful; see the notes after them.", "structure": {"cell": {"a": 4.178, "b": 4.676, "c": 11.474}, "sites": [["Sr", "1a", 0, 0, 0], ["Ca", "1b", 0, 0.5, 0.2919], ["Ca", "1c", 0.5, 0, 0.5037], ["Ca", "1d", 0.5, 0.5, 0.7757], ["Ag", "1a", 0, 0, 0.7104], ["Ag", "1b", 0, 0.5, 0.5686], ["Ag", "1c", 0.5, 0, 0.2255], ["Ag", "1d", 0.5, 0.5, 0.0811]], "relaxed_in": "r²SCAN", "starting_structure": "a calculated one from the Materials Project"}, "values": {"filled_shells": {"Ag 4d": {"electrons_per_atom": 9.9, "centre_eV": -5.11, "lower_mark_eV": -5.7, "upper_mark_eV": -4.5}}, "states_at_the_fermi_level_per_eV_per_atom": 0.61, "mean_states_per_eV_per_atom_in_ranges_from_the_fermi_level": {"−1.5 to 0 eV": 0.35, "−0.3 to 0 eV": 0.49, "0 to 0.3 eV": 0.6, "0 to 1.5 eV": 0.78}, "shares_at_the_fermi_level_percent": {"Ca 3d": 34, "Sr 4d": 17, "Ag 4d": 2, "the rest": 47}, "states_at_the_fermi_level_per_eV_per_atom_of_its_element": {"Sr 4d": 0.8, "Ca 3d": 0.55, "Ag 4d": 0.028}}, "ground_state": {"method": "r²SCAN", "program": "our DFT code", "energy_above_hull_meV_per_atom": 9, "magnetic_order": "none"}, "notes_on_the_results": {"notes": ["Within 1.5 eV of the Fermi level the density of states, per eV and atom and averaged over about 0.1 eV, is highest (1.01) at the upper end of that range. Within 1.5 eV of the Fermi level it is lowest (0.19) at −1.20 eV.", "The rest of the states lies in shells that aren't named, such as most elements' outer s, or in no orbital, as between the atoms. At the Fermi level it is so large that the named shells are a poor description. Most metals' empty p shells aren't projected on, so their neighbours' counts and shares take in part of that weight."]}, "run_times": {"this_property": ["Our DFT code, r²SCAN single point with density of states, 2 runs (8 atoms, 216 k-points, 1,344-point k-mesh for the density of states): 33 to 36 s each on 16 vCPUs (AMD EPYC).", "Of these, the runs added for the analysis of the shells (methods run: r²SCAN) used 8.8 vCPU-minutes.", "Of these, the runs added for the analysis of the Fermi level (methods run: r²SCAN) used 9.6 vCPU-minutes.", "A calculation may also rest on runs that weren't added for it."]}}